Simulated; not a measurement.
{"series": "Core levels after adsorption of the compounds MCl4 on bare anatase TiO₂(101)", "what_changes": "the central atom M", "about": "These values are gathered from the members' own records, and the series may have further members that aren't given here. A pair of members is compared in the methods that have both. The methods disagree on it if two put it in opposite orders, each by more than any stated margin, and it's otherwise too close to tell if one is within that margin. Signs are counted likewise. A percentage is null where the mean size is within the margin. Agreement between methods doesn't show that they're right.", "quantities": [{"quantity": "shift of the named atom's line from the free molecule's, in eV", "methods_and_checks": ["Plane-wave PAW DFT in VASP 6.6.1, as the difference of total energies with and without a core hole, corrected on a surface for the hole's periodic images. Each functional takes the same structure, which r²SCAN+rVV10 in our DFT code relaxed, mostly from a learned potential's proposal. Each element's binding energies are tied to one measured line, so the functionals' agreement on their size shows little, and it's their changes between members that test them. The runs have a frozen core, and on our test molecules r²SCAN's 2p shifts of Al, Si, P and S were on average 6 to 7% larger than all-electron PySCF's, by up to 0.6 eV, and some metals' were off by as large a share or more. A small shift whose initial- and final-state parts nearly cancel can be off by a larger one. A member with unlike atoms of an element gives the sort that its note names. Unless the quantity names an element, that atom can be of another element from one member to the next, as the one that binds comes first. Outside metals each face has its own zero, its vacuum level, so a change of binding energy between faces includes that of their potentials, and spectra wouldn't show it as it stands. Members can differ in their site and coverage, and their own records have the known errors."], "members": [{"member": "TiCl4", "note": "2p3/2 of Ti in TiCl4, bonded to 4 Cl, and to 2 O of the surface; counted from free TiCl4's Ti bonded to 4 Cl; its sort is unchecked against measurements", "r²SCAN": -1.58, "HSE06": -1.41, "PBEsol": -1.61}, {"member": "ZrCl4", "note": "3d5/2 of Zr in ZrCl4, bonded to 4 Cl, and to 3 O of the surface; counted from free ZrCl4's Zr bonded to 4 Cl; its sort is unchecked against measurements", "r²SCAN": -1.71, "HSE06": -1.66, "PBEsol": -1.74}, {"member": "HfCl4", "note": "4f7/2 of Hf in HfCl4, bonded to 4 Cl, and to 3 O of the surface; counted from free HfCl4's Hf bonded to 4 Cl; its sort is unchecked against measurements", "r²SCAN": -1.83, "HSE06": -1.79, "PBEsol": -1.87}], "agreement": {"margin": 0.1, "all methods": {"on_each_member's_sign": {"agree": 3, "disagree": 0}, "on_each_pair's_order": {"agree": 3, "disagree": 0}}, "HSE06 against r²SCAN": {"on_each_member's_sign": {"agree": 3, "disagree": 0}, "on_each_pair's_order": {"agree": 3, "disagree": 0}, "mean_difference": 0.0867, "mean_absolute_difference_as_percent_of_the_mean_size": 5.1, "mean_absolute_difference_in_changes_between_members_as_percent_of_their_mean_size": 52.0}, "PBEsol against r²SCAN": {"on_each_member's_sign": {"agree": 3, "disagree": 0}, "on_each_pair's_order": {"agree": 3, "disagree": 0}, "mean_difference": -0.0333, "mean_absolute_difference_as_percent_of_the_mean_size": 2.0, "mean_absolute_difference_in_changes_between_members_as_percent_of_their_mean_size": 4.0}}}, {"quantity": "Cl 2p3/2 binding energy from the clean face's vacuum level, in eV", "methods_and_checks": ["Plane-wave PAW DFT in VASP 6.6.1, as the difference of total energies with and without a core hole, corrected on a surface for the hole's periodic images. Each functional takes the same structure, which r²SCAN+rVV10 in our DFT code relaxed, mostly from a learned potential's proposal. Each element's binding energies are tied to one measured line, so the functionals' agreement on their size shows little, and it's their changes between members that test them. The runs have a frozen core, and on our test molecules r²SCAN's 2p shifts of Al, Si, P and S were on average 6 to 7% larger than all-electron PySCF's, by up to 0.6 eV, and some metals' were off by as large a share or more. A small shift whose initial- and final-state parts nearly cancel can be off by a larger one. A member with unlike atoms of an element gives the sort that its note names. Unless the quantity names an element, that atom can be of another element from one member to the next, as the one that binds comes first. Outside metals each face has its own zero, its vacuum level, so a change of binding energy between faces includes that of their potentials, and spectra wouldn't show it as it stands. Members can differ in their site and coverage, and their own records have the known errors."], "members": [{"member": "TiCl4", "note": "2p3/2 of Cl in TiCl4, bonded to Ti, and to Ti of the surface; its sort is unchecked against measurements", "r²SCAN": 203.68, "HSE06": 203.77, "PBEsol": 203.72}, {"member": "ZrCl4", "note": "2p3/2 of Cl in ZrCl4, bonded to Zr, and to Ti of the surface; its sort is unchecked against measurements", "r²SCAN": 203.78, "HSE06": 203.86, "PBEsol": 203.8}, {"member": "HfCl4", "note": "2p3/2 of Cl in HfCl4, bonded to Hf, and to Ti of the surface; its sort is unchecked against measurements", "r²SCAN": 203.83, "HSE06": 203.91, "PBEsol": 203.86}], "agreement": {"margin": 0.1, "all methods": {"on_each_member's_sign": {"agree": 3, "disagree": 0}, "on_each_pair's_order": {"agree": 1, "disagree": 0, "too_close_to_tell": 2}}, "HSE06 against r²SCAN": {"on_each_member's_sign": {"agree": 3, "disagree": 0}, "on_each_pair's_order": {"agree": 1, "disagree": 0, "too_close_to_tell": 2}, "mean_difference": 0.0833, "mean_absolute_difference_as_percent_of_the_mean_size": 0.0, "mean_absolute_difference_in_changes_between_members_as_percent_of_their_mean_size": 6.7}, "PBEsol against r²SCAN": {"on_each_member's_sign": {"agree": 3, "disagree": 0}, "on_each_pair's_order": {"agree": 1, "disagree": 0, "too_close_to_tell": 2}, "mean_absolute_difference_as_percent_of_the_mean_size": 0.0, "mean_absolute_difference_in_changes_between_members_as_percent_of_their_mean_size": 13.3}}}, {"quantity": "shift from the substrate's own line, of a surface atom that the species has changed, in eV", "methods_and_checks": ["Plane-wave PAW DFT in VASP 6.6.1, as the difference of total energies with and without a core hole, corrected on a surface for the hole's periodic images. Each functional takes the same structure, which r²SCAN+rVV10 in our DFT code relaxed, mostly from a learned potential's proposal. Each element's binding energies are tied to one measured line, so the functionals' agreement on their size shows little, and it's their changes between members that test them. The runs have a frozen core, and on our test molecules r²SCAN's 2p shifts of Al, Si, P and S were on average 6 to 7% larger than all-electron PySCF's, by up to 0.6 eV, and some metals' were off by as large a share or more. A small shift whose initial- and final-state parts nearly cancel can be off by a larger one. A member with unlike atoms of an element gives the sort that its note names. Unless the quantity names an element, that atom can be of another element from one member to the next, as the one that binds comes first. Outside metals each face has its own zero, its vacuum level, so a change of binding energy between faces includes that of their potentials, and spectra wouldn't show it as it stands. Members can differ in their site and coverage, and their own records have the known errors."], "members": [{"member": "TiCl4", "note": "2p3/2 of surface Ti bonded to 5 O, and to Cl of the species; its own record has a doubt; its sort is unchecked against measurements. Its energy was slow to settle, probably as electrons drifted into a level that the hole pulls down, so every functional's value may include some or all of that transfer.", "HSE06": -0.05, "PBEsol": -0.05}, {"member": "ZrCl4", "note": "1s of surface O bonded to 2 Ti, and to Zr of the species; its sort is unchecked against measurements", "r²SCAN": 0.17, "HSE06": 0.18, "PBEsol": 0.16}, {"member": "HfCl4", "note": "1s of surface O bonded to 2 Ti, and to Hf of the species; its sort is unchecked against measurements", "r²SCAN": 0.2, "HSE06": 0.21, "PBEsol": 0.19}]}]}